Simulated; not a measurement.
{"formula": "Cu2CoGeSe4", "space_group": "I-4", "property": "electric field gradients and quadrupole couplings", "method": {"name": "r²SCAN", "program": "dft", "known_error": "In our tests on 74 crystals, none a known magnet or with a U, 83 quadrupole couplings lay typically 10% from the measured ones, but small ones can be far off, and in four salts with nearly degenerate d orbitals Fe's Mössbauer splittings were mostly 1.6 to 3 times too large."}, "notes": ["The gradients are for atoms at rest. Vzz is the tensor's principal value of largest size. A coupling is the size of eQVzz/h, for the isotope's tabulated quadrupole moment Q (Stone, IAEA, INDC(NDS)-0833, 2021). A site's number counts its element's sites in the structure's order.", "The gradients are those of the magnetic state, whose order, uneven filling of the orbitals or slight distortion can give a site a gradient or an asymmetry that the structure's symmetry forbids. Where it makes a site's atoms differ, the largest is given. An NQR line leaves out the hyperfine field of that order, which would split it.", "The remaining notes are on the crystal's structure and ground state.", "r²SCAN can choose the wrong magnetic order, or give one to a crystal that really has none."], "caution": "The crystal's structure or ground state is in some doubt; see the notes after the results.", "structure": {"cell": {"a": 5.55, "c": 11.062}, "sites": [["Cu", "2a", 0, 0, 0], ["Cu", "2c", 0, 0.5, 0.25], ["Co", "2b", 0, 0, 0.5], ["Ge", "2d", 0, 0.5, 0.75], ["Se", "8g", 0.2492, 0.2502, 0.3769]], "relaxed_in": "r²SCAN", "starting_structure": "a calculated one from the Materials Project"}, "values": {"sites": {"Cu1": {"Vzz_1e21_V_per_m2": -0.22, "asymmetry": 0.39, "Vzz_axis": "at 50° to its shortest bond (to Se)", "isotope": "63Cu", "quadrupole_coupling_size_MHz": 1.2, "highest_NQR_line_MHz": 0.613}, "Cu2": {"Vzz_1e21_V_per_m2": 1.52, "asymmetry": 0.03, "Vzz_axis": "along c", "isotope": "63Cu", "quadrupole_coupling_size_MHz": 8.1, "highest_NQR_line_MHz": 4.05}, "Co": {"Vzz_1e21_V_per_m2": -1.77, "asymmetry": 0.02, "isotope": "59Co", "quadrupole_coupling_size_MHz": 18.0, "highest_NQR_line_MHz": 3.86}, "Ge": {"Vzz_1e21_V_per_m2": -0.21, "asymmetry": 0.2, "isotope": "73Ge", "quadrupole_coupling_size_MHz": 0.973, "highest_NQR_line_MHz": 0.162}, "Se": {"Vzz_1e21_V_per_m2": 28.1, "asymmetry": 0.06}}}, "ground_state": {"method": "r²SCAN", "program": "dft", "energy_above_hull_meV_per_atom": 2, "magnetic_order": "antiferromagnetic"}, "notes_on_the_results": {"notes": ["By Löwdin's projections, Cu1's d orbitals hold 9.79 electrons, and dxy + dx²−y² − (dxz + dyz)/2 − dz² is 0.00, with z along the axis of Vzz; Cu2's d orbitals hold 9.80 electrons, and dxy + dx²−y² − (dxz + dyz)/2 − dz² is +0.01, with z along the axis of Vzz. These counts move charge from anions to cations, so they compare only between sites with like neighbours, and to about 0.03 electron. A positive imbalance makes Vzz more positive, but uneven p orbitals, which aren't counted, often outweigh it.", "The remaining notes are on the crystal's structure and ground state.", "Without a U, the gap in r²SCAN of a compound with moments on an open d shell can be several times too narrow."]}, "run_times": {"this_property": ["r²SCAN single point with electric field gradients (16 atoms, 126 k-points, spin-polarised): 2.8 min on 16 vCPUs (AMD EPYC).", "r²SCAN single point (16 atoms, 126 k-points, spin-polarised): 2.9 min on 16 vCPUs (AMD EPYC).", "Together these used 90 vCPU-minutes."]}}